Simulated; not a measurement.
{"series": "Ions by the loss of X from Te(SH)X, in the gas", "what_changes": "the ligand X", "about": "These values are gathered from the members' own records, and the series may have further members that aren't given here. A pair of members is compared in the methods that have both. The methods disagree on it if two put it in opposite orders, each by more than any stated margin, and it's otherwise too close to tell if one is within that margin. Signs are counted likewise. A percentage is null where the mean size is within the margin. Agreement between methods doesn't show that they're right.", "quantities": [{"quantity": "the threshold at 0 K of dissociative attachment, with the electron on what is lost, in eV", "methods_and_checks": ["A threshold is the least energy that an electron has to bring for the parts at rest, with no barrier or resonance calculated, and a negative one means that the step gives out energy. Single points in PySCF, in a triple-zeta basis with diffuse functions (quadruple zeta for CCSD(T)), on ωB97X-D3(BJ) structures, with a shared spin–orbit shift and, unless the value is vertical, zero-point energy. A member may never have been made. Each ion has the lowest form that any start reached. Other isomers weren't searched for, and may lie lower. Thresholds of attachment aren't checked against measurements."], "members": [{"member": "e⁻ + TeH(SH) → Te(SH) + H⁻ (X = H)", "ωB97M-V": 1.79, "PBE0-D3(BJ)": 1.9, "r²SCAN-D4": 1.8, "B2GP-PLYP-D3(BJ)": 1.96, "CCSD(T)": 1.86}, {"member": "e⁻ + TeMe(SH) → Te(SH) + CH3⁻ (X = Me)", "ωB97M-V": 2.12, "PBE0-D3(BJ)": 2.22, "r²SCAN-D4": 2.08, "B2GP-PLYP-D3(BJ)": 2.17, "CCSD(T)": 2.11}, {"member": "e⁻ + TeCl(SH) → Te(SH) + Cl⁻ (X = Cl)", "ωB97M-V": -1.01, "PBE0-D3(BJ)": -0.91, "r²SCAN-D4": -0.98, "B2GP-PLYP-D3(BJ)": -0.99, "CCSD(T)": -0.97}, {"member": "e⁻ + Te(SH)2 → Te(SH) + SH⁻ (X = SH, sulfanyl)", "ωB97M-V": -0.12, "PBE0-D3(BJ)": 0.02, "r²SCAN-D4": -0.07, "B2GP-PLYP-D3(BJ)": -0.04, "CCSD(T)": -0.11}], "agreement": {"margin": 0.05, "all methods": {"on_each_member's_sign": {"agree": 3, "disagree": 0, "too_close_to_tell": 1}, "on_each_pair's_order": {"agree": 6, "disagree": 0}}, "PBE0-D3(BJ) against ωB97M-V": {"on_each_member's_sign": {"agree": 3, "disagree": 0, "too_close_to_tell": 1}, "on_each_pair's_order": {"agree": 6, "disagree": 0}, "mean_difference": 0.112, "mean_absolute_difference_as_percent_of_the_mean_size": 8.9, "mean_absolute_difference_in_changes_between_members_as_percent_of_their_mean_size": 1.2}, "r²SCAN-D4 against ωB97M-V": {"on_each_member's_sign": {"agree": 4, "disagree": 0}, "on_each_pair's_order": {"agree": 6, "disagree": 0}, "mean_difference": 0.0125, "mean_absolute_difference_as_percent_of_the_mean_size": 2.6, "mean_absolute_difference_in_changes_between_members_as_percent_of_their_mean_size": 2.6}, "B2GP-PLYP-D3(BJ) against ωB97M-V": {"on_each_member's_sign": {"agree": 3, "disagree": 0, "too_close_to_tell": 1}, "on_each_pair's_order": {"agree": 6, "disagree": 0}, "mean_difference": 0.08, "mean_absolute_difference_as_percent_of_the_mean_size": 6.3, "mean_absolute_difference_in_changes_between_members_as_percent_of_their_mean_size": 4.2}, "CCSD(T) against ωB97M-V": {"on_each_member's_sign": {"agree": 4, "disagree": 0}, "on_each_pair's_order": {"agree": 6, "disagree": 0}, "mean_difference": 0.0275, "mean_absolute_difference_as_percent_of_the_mean_size": 2.6, "mean_absolute_difference_in_changes_between_members_as_percent_of_their_mean_size": 2.4}}}, {"quantity": "the threshold at 0 K of dissociative ionisation, in eV", "methods_and_checks": ["A threshold is the least energy that an electron has to bring for the parts at rest, with no barrier or resonance calculated, and a negative one means that the step gives out energy. Single points in PySCF, in a triple-zeta basis with diffuse functions (quadruple zeta for CCSD(T)), on ωB97X-D3(BJ) structures, with a shared spin–orbit shift and, unless the value is vertical, zero-point energy. A member may never have been made. Each ion has the lowest form that any start reached. Other isomers weren't searched for, and may lie lower. The check that follows covers only the members that are marked as within it. On 16 measured thresholds of dissociative ionisation (of halomethanes, three hydrides and three carbonyls), ωB97M-V is off by a mean of 0.25 eV (2.1%), which passes the limit of 3% that was set beforehand, as do its trends."], "members": [{"member": "e⁻ + TeH(SH) → Te(SH)⁺ + H + 2 e⁻ (X = H)", "note": "The singlet of Te(SH)⁺ lies too close to its triplet to be sure of its spin.", "ωB97M-V": 11.1, "PBE0-D3(BJ)": 10.99, "r²SCAN-D4": 10.95, "B2GP-PLYP-D3(BJ)": 10.94, "CCSD(T)": 11.09}, {"member": "e⁻ + TeMe(SH) → Te(SH)⁺ + CH3 + 2 e⁻ (X = Me)", "note": "The singlet of Te(SH)⁺ lies too close to its triplet to be sure of its spin.", "ωB97M-V": 10.72, "PBE0-D3(BJ)": 10.65, "r²SCAN-D4": 10.42, "B2GP-PLYP-D3(BJ)": 10.58, "CCSD(T)": 10.68}, {"member": "e⁻ + TeCl(SH) → Te(SH)⁺ + Cl + 2 e⁻ (X = Cl)", "note": "The singlet of Te(SH)⁺ lies too close to its triplet to be sure of its spin.", "ωB97M-V": 11.12, "PBE0-D3(BJ)": 11.11, "r²SCAN-D4": 11.06, "B2GP-PLYP-D3(BJ)": 10.99, "CCSD(T)": 11.07}, {"member": "e⁻ + Te(SH)2 → Te(SH)⁺ + SH + 2 e⁻ (X = SH, sulfanyl)", "note": "The singlet of Te(SH)⁺ lies too close to its triplet to be sure of its spin.", "ωB97M-V": 10.69, "PBE0-D3(BJ)": 10.72, "r²SCAN-D4": 10.61, "B2GP-PLYP-D3(BJ)": 10.6, "CCSD(T)": 10.65}], "agreement": {"margin": 0.05, "all methods": {"on_each_member's_sign": {"agree": 4, "disagree": 0}, "on_each_pair's_order": {"agree": 4, "disagree": 0, "too_close_to_tell": 2}}, "PBE0-D3(BJ) against ωB97M-V": {"on_each_member's_sign": {"agree": 4, "disagree": 0}, "on_each_pair's_order": {"agree": 4, "disagree": 0, "too_close_to_tell": 2}, "mean_difference": -0.04, "mean_absolute_difference_as_percent_of_the_mean_size": 0.5, "mean_absolute_difference_in_changes_between_members_as_percent_of_their_mean_size": 28.7}, "r²SCAN-D4 against ωB97M-V": {"on_each_member's_sign": {"agree": 4, "disagree": 0}, "on_each_pair's_order": {"agree": 4, "disagree": 0, "too_close_to_tell": 2}, "mean_difference": -0.147, "mean_absolute_difference_as_percent_of_the_mean_size": 1.4, "mean_absolute_difference_in_changes_between_members_as_percent_of_their_mean_size": 47.3}, "B2GP-PLYP-D3(BJ) against ωB97M-V": {"on_each_member's_sign": {"agree": 4, "disagree": 0}, "on_each_pair's_order": {"agree": 4, "disagree": 0, "too_close_to_tell": 2}, "mean_difference": -0.13, "mean_absolute_difference_as_percent_of_the_mean_size": 1.2, "mean_absolute_difference_in_changes_between_members_as_percent_of_their_mean_size": 13.2}, "CCSD(T) against ωB97M-V": {"on_each_member's_sign": {"agree": 4, "disagree": 0}, "on_each_pair's_order": {"agree": 4, "disagree": 0, "too_close_to_tell": 2}, "mean_difference": -0.035, "mean_absolute_difference_as_percent_of_the_mean_size": 0.3, "mean_absolute_difference_in_changes_between_members_as_percent_of_their_mean_size": 7.2}}}, {"quantity": "the threshold at 0 K of dissociative attachment, with the electron on what remains, in eV", "methods_and_checks": ["A threshold is the least energy that an electron has to bring for the parts at rest, with no barrier or resonance calculated, and a negative one means that the step gives out energy. Single points in PySCF, in a triple-zeta basis with diffuse functions (quadruple zeta for CCSD(T)), on ωB97X-D3(BJ) structures, with a shared spin–orbit shift and, unless the value is vertical, zero-point energy. A member may never have been made. Each ion has the lowest form that any start reached. Other isomers weren't searched for, and may lie lower. Thresholds of attachment aren't checked against measurements."], "members": [{"member": "e⁻ + TeH(SH) → Te(SH)⁻ + H (X = H)", "ωB97M-V": 0.55, "PBE0-D3(BJ)": 0.54, "r²SCAN-D4": 0.57, "B2GP-PLYP-D3(BJ)": 0.51, "CCSD(T)": 0.54}, {"member": "e⁻ + TeMe(SH) → Te(SH)⁻ + CH3 (X = Me)", "ωB97M-V": 0.17, "PBE0-D3(BJ)": 0.2, "r²SCAN-D4": 0.04, "B2GP-PLYP-D3(BJ)": 0.16, "CCSD(T)": 0.13}, {"member": "e⁻ + TeCl(SH) → Te(SH)⁻ + Cl (X = Cl)", "ωB97M-V": 0.57, "PBE0-D3(BJ)": 0.66, "r²SCAN-D4": 0.68, "B2GP-PLYP-D3(BJ)": 0.56, "CCSD(T)": 0.52}, {"member": "e⁻ + Te(SH)2 → Te(SH)⁻ + SH (X = SH, sulfanyl)", "ωB97M-V": 0.15, "PBE0-D3(BJ)": 0.27, "r²SCAN-D4": 0.22, "B2GP-PLYP-D3(BJ)": 0.17, "CCSD(T)": 0.1}], "agreement": {"margin": 0.05, "all methods": {"on_each_member's_sign": {"agree": 3, "disagree": 0, "too_close_to_tell": 1}, "on_each_pair's_order": {"agree": 4, "disagree": 0, "too_close_to_tell": 2}}, "PBE0-D3(BJ) against ωB97M-V": {"on_each_member's_sign": {"agree": 4, "disagree": 0}, "on_each_pair's_order": {"agree": 4, "disagree": 0, "too_close_to_tell": 2}, "mean_difference": 0.0575, "mean_absolute_difference_as_percent_of_the_mean_size": 17.4, "mean_absolute_difference_in_changes_between_members_as_percent_of_their_mean_size": 27.4}, "r²SCAN-D4 against ωB97M-V": {"on_each_member's_sign": {"agree": 3, "disagree": 0, "too_close_to_tell": 1}, "on_each_pair's_order": {"agree": 4, "disagree": 0, "too_close_to_tell": 2}, "mean_difference": 0.0175, "mean_absolute_difference_as_percent_of_the_mean_size": 22.9, "mean_absolute_difference_in_changes_between_members_as_percent_of_their_mean_size": 47.0}, "B2GP-PLYP-D3(BJ) against ωB97M-V": {"on_each_member's_sign": {"agree": 4, "disagree": 0}, "on_each_pair's_order": {"agree": 4, "disagree": 0, "too_close_to_tell": 2}, "mean_difference": -0.01, "mean_absolute_difference_as_percent_of_the_mean_size": 5.6, "mean_absolute_difference_in_changes_between_members_as_percent_of_their_mean_size": 11.0}, "CCSD(T) against ωB97M-V": {"on_each_member's_sign": {"agree": 4, "disagree": 0}, "on_each_pair's_order": {"agree": 4, "disagree": 0, "too_close_to_tell": 2}, "mean_difference": -0.0375, "mean_absolute_difference_as_percent_of_the_mean_size": 10.4, "mean_absolute_difference_in_changes_between_members_as_percent_of_their_mean_size": 7.9}}}]}